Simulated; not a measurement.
{"formula": "Pb2(SO4)F2", "space_group": "C2/c", "property": "lattice thermal conductivity", "of": {"temperature_K": 300}, "method": {"name": "the phonons' Boltzmann equation with three-phonon, four-phonon and isotope scattering, and wave-like tunnelling between branches, on forces from r²SCAN", "program": "The DFT code, phono3py 4.13 and FourPhonon 1.3, with our own scripts for the force constants", "known_error": "In our tests near 300 K, some in PBEsol, crystals that were too anharmonic for this method or had imaginary modes came out at 0.3 to 4 times the measured value."}, "notes": ["Wavevectors q are in the reciprocal axes of the conventional cell.", "The vibrations are calculated without spin–orbit coupling, which can shift them with such heavy atoms.", "The remaining notes are on the crystal's structure and ground state.", "The gap in r²SCAN is typically 20 to 30% too narrow, by our tests.", "With spin–orbit coupling a gap in r²SCAN is usually too narrow, so it needn't be nearer the real one than the gap without."], "caution": "Some of these results are doubtful; see the notes after them.", "structure": {"cell": {"a": 14.317, "b": 4.434, "c": 8.643, "beta": 107.91}, "sites": [["Pb", "8f", 0.155, -0.0118, 0.0765], ["S", "4e", 0, 0.5463, 0.25], ["O", "8f", -0.0054, 0.2562, 0.6077], ["O", "8f", 0.0899, 0.3609, 0.2874], ["F", "8f", 0.2471, 0.4677, 0.1209]], "relaxed_in": "r²SCAN", "starting_structure": "a measured one from the Crystallography Open Database"}, "values": {"conductivity_W_per_m_K": null}, "ground_state": {"method": "r²SCAN", "program": "dft", "energy_above_hull_meV_per_atom": 0, "magnetic_order": "none"}, "notes_on_the_results": {"notes": ["The conductivity isn't settled, since at 300 K the calculated widths of its phonons are on average 11.3% of their frequencies, and we trust this perturbation theory only up to 8%. The fitted force constants give no imaginary phonon.", "The solution itself came to 0.81 W/(m K), as a mean over directions. That and the figures below may be far off, and count as no values. In our tests, crystals that were too anharmonic mostly came out at 0.4 to 0.9 times their measured conductivities, but CuI at 4 times. The force constants were fitted to the forces in 78 randomly displaced supercells, with Born charges found by perturbation theory with r²SCAN.", "By direction, the solution came to 0.72 W/(m K) along a, 0.85 along b and 0.88 along c, and its principal values are 0.70, 0.85 and 0.88. The lowest lies 1° from the normal to b and c.", "The heat capacity is 2.21 MJ/(m³ K). In displacements as large as classical thermal motion's, the cubic forces are 13% of the harmonic ones. The strongest bonds set that figure, which says little of a loosely held atom. Over all the modes, most of which carry little heat, the phonons' widths are on average 11.3% of their frequencies. Four-phonon collisions make 31% of the scattering of those that carry the heat.", "Half of the heat is carried by phonons below 56 cm⁻¹, and nine tenths below 436, in a spectrum that reaches 1169 and whose widest gap runs from 628 to 972. Half is carried by free paths of over 1.4 nm, in modes that hold 5.3% of the heat capacity. Half is carried by phonons that are faster than 1.2 km/s, and half by those that live longer than 1.5 ps. These medians follow whichever modes still carry the heat, so more scattering can raise them.", "By frequency, in steps of 100 cm⁻¹ from zero, the shares of the heat are 66, 15, 5, 0, 7, 2 and 3%, with 2% above 700. By branch, counted from the lowest at each wavevector, the first 6 carry 15, 17, 12, 2, 2 and 2%, and the other 48 together 49%.", "These are the 8 modes with the largest shares of the heat on this mesh of 462 wavevectors, each with its number of equivalent wavevectors, its frequency, speed and lifetime, and their joint share: branch 3 at q = (0, 0, 1/7), ×2, 22 cm⁻¹, 3.7 km/s, 6.9 ps, 2.5%; branch 3 at q = (1/3, 0, 0), ×2, 29 cm⁻¹, 3.3 km/s, 5.5 ps, 2.3%; branch 2 at q = (0, 1/11, 1/7), ×4, 19 cm⁻¹, 1.9 km/s, 11 ps, 2.2%; branch 2 at q = (0, 1/11, 0), ×2, 13 cm⁻¹, 1.8 km/s, 16 ps, 1.9%; branch 3 at q = (0, 1/11, 0), ×2, 26 cm⁻¹, 3.6 km/s, 3.9 ps, 1.8%; branch 2 at q = (0, 0, 1/7), ×2, 11 cm⁻¹, 1.8 km/s, 18 ps, 1.6%; branch 1 at q = (1/3, 0, −1/7), ×2, 11 cm⁻¹, 1.4 km/s, 17 ps, 1.3%; branch 1 at q = (1/3, 1/11, −1/7), ×4, 16 cm⁻¹, 1.6 km/s, 8.2 ps, 1.2%. The modes nearest Γ also stand for the longer waves that the mesh misses, so their shares, and those of the lowest frequencies, depend on the mesh. The four-phonon rates are sampled at random, so the lifetime and share of a mode that is scattered mostly that way can be far off.", "It would be 22% higher without four-phonon scattering, 1% higher with one isotope of each element, and the same by relaxation times, which treat every collision as resisting the flow. Tunnelling between modes gives 54% of it, or 0.44 W/(m K), which is left out of the shares of the heat above. Our own correction for the longest sound waves, which phono3py's mesh samples poorly, gives 4% of the conductivity. In grains of 100 nm, whose walls scatter every phonon, it is 0.79 W/(m K), or 98% as much. That includes 0.44 W/(m K) of tunnelling, which was calculated again with the walls' scattering added to the modes' widths. Of the heat in those grains, tunnelling aside, half is carried below 63 cm⁻¹ and nine tenths below 439, and the lowest three branches carry 42%. With tunnelling, the conductivity within such a grain is 0.70 W/(m K) along a, 0.82 along b and 0.86 along c. Tunnelling isn't calculated again for the mean values without four-phonon scattering and with one isotope of each element, but is held at 0.44 W/(m K).", "By the fitted force constants, the lowest optical mode at Γ is 42 cm⁻¹, moving the atoms mostly along b, with 85% of its kinetic energy on Pb; and the lowest mode of the waves that double the cell, at q = (0, 0, 1/2), is 20 cm⁻¹, with 90% of its kinetic energy on Pb. Under 40 cm⁻¹ the fit can be off by tens of cm⁻¹, and can hide a weak instability. A mode can be low because its atoms are heavy, so these shares needn't show which atom is held most loosely.", "At 300 K its phonons are strongly damped. Heat then also shifts their frequencies, which is left out, and can change the value by a third or more.", "A separate calculation of its harmonic spectrum, by frozen waves, found no imaginary mode at its own wavevectors."]}, "run_times": {"this_property": ["Drawing of randomly displaced supercells: 1 s on 4 vCPUs (AMD EPYC).", "r²SCAN single point, 68 runs: from 7 s (54 atoms, 2×2×2 k-mesh) to 24 s (90 atoms, 2×2×2 k-mesh) on 16 vCPUs (AMD EPYC), summing to 14 min.", "r²SCAN single point, 14 runs: from 21 s (54 atoms, 6 k-points) to 30 s (90 atoms, 2 k-points) on 4 vCPUs (AMD EPYC), summing to 6.1 min.", "r²SCAN DFPT permittivity and Born charges with their ground state (18 atoms, 36 k-points, further k-points of its own for the field's response): 12 s on 16 vCPUs (AMD EPYC).", "phono3py and FourPhonon, phonon Boltzmann transport with three-phonon scattering and randomly sampled four-phonon processes, after a fit of force constants to given forces (18 atoms, 462 three-phonon q-points): 7.0 min on 16 vCPUs (AMD EPYC).", "Together these used 6.0 vCPU-hours."]}}